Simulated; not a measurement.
{"formula": "Ba2ZnTe2F2", "space_group": "P-4m2", "property": "piezoelectric response", "method": {"name": "r²SCAN+rVV10, from the Berry phases and stresses of strained cells, the Born charges and the vibrations at Γ, at 0 K, with the response to a field in r²SCAN", "program": "dft", "known_error": "In our tests of r²SCAN on three crystals like wurtzite, d₃₃ was 2 to 20% from the measured one, and a soft crystal's coefficients, or those whose electrons' and atoms' parts largely cancel, can be much further off."}, "notes": ["The coefficients are the independent ones of one domain, in Voigt's notation, with x along a and y in the plane of a and b. e is for a held strain, and d for a free crystal. Both change sign in the inverted crystal.", "The values leave out spin–orbit coupling.", "The remaining notes are on the crystal's structure and ground state.", "The gap in r²SCAN+rVV10 is typically 20 to 30% too narrow, by our tests.", "With spin–orbit coupling a gap in r²SCAN+rVV10 is usually too narrow, so it needn't be nearer the real one than the gap without."], "caution": "Some of these results are doubtful; see the notes after them.", "values": {"largest_longitudinal_e_C_per_m2": 0.01, "largest_longitudinal_d_pC_per_N": 0.1, "largest_shear_d_pC_per_N": 2.0, "size_of_hydrostatic_d_pC_per_N": 0.0, "largest_longitudinal_g_mV_m_per_N": 1.2, "largest_thickness_coupling_k2_percent": 0.0, "largest_shear_thickness_coupling_k2_percent": 0.1, "largest_clamped_film_e31f_C_per_m2": 0.07, "largest_harvesting_figure_GPa": 0.05, "e_C_per_m2": {"e15": 0.04, "e31": -0.07}, "d_pC_per_N": {"d15": 1.3, "d31": -1.0}, "elastic_constants_GPa": {"C11": 93.0, "C12": 24.4, "C13": 37.4, "C33": 50.1, "C44": 33.3, "C66": 24.4}}, "structure": {"cell": {"a": 4.426, "c": 9.392}, "sites": [["Ba", "2g", 0, 0.5, 0.3457], ["Zn", "1a", 0, 0, 0], ["Te", "2g", 0, 0.5, 0.8381], ["F", "1c", 0.5, 0.5, 0.5], ["F", "1d", 0, 0, 0.5]], "relaxed_in": "r²SCAN+rVV10", "starting_structure": "a calculated one from the Open Quantum Materials Database"}, "ground_state": {"method": "r²SCAN+rVV10", "program": "dft", "energy_above_hull_meV_per_atom": 2, "magnetic_order": "none"}, "notes_on_the_results": {"notes": ["The longitudinal e is largest in size along (x, y, z) = (0.82, 0.00, 0.58), at +0.01 C/m². Of that, −0.23 comes from the electrons with the atoms held, and +0.24 from the atoms' shifts, to which the vibration at 148 cm⁻¹ (49% Zn and 48% Te, by kinetic energy) gives +0.17.", "A plate's most nearly longitudinal thickness vibration has a coupling k² of under 0.1%, however the plate is cut. A shear thickness vibration's k² is up to 0.1%, with the normal along a. Its motion is along (x, y, z) = (0.00, 0.00, 1.00), with an e of 0.04 C/m² in size and a stiffness at zero field of 33.3 GPa. The static permittivity along that normal is 11.4.", "In a film that its substrate holds in the plane, the transverse coefficient e₃₁,f, which is the charge on its faces for a stretch in the plane, is up to 0.07 C/m² in size, with the film's normal along (x, y, z) = (0.36, 0.00, 0.93). With that normal, e₃₁,f is −0.07 C/m² for a stretch along (x, y, z) = (0.93, 0.00, −0.36), against +0.06 for one across that. Of the −0.07, −0.06 comes from the electrons with the atoms held, and −0.01 from the atoms' shifts. The harvesting figure e₃₁,f²/ε is under 0.1 GPa.", "In size, the largest longitudinal d is 0.1 pC/N, along (x, y, z) = (0.82, 0.00, 0.58). The largest voltage coefficient g of a plate with electrodes on its faces, which is d over the free crystal's permittivity, both along its normal, is 1.2 mV m/N, along (x, y, z) = (0.82, 0.00, 0.57). The largest shear coefficient of any cut is 2.0 pC/N in size, with the field along c, and the shear in the plane normal to the field. The crystal isn't polar, so an equal pressure on all sides gives no polarisation.", "No total e here reaches 0.1 C/m², and two programs' values can differ by 0.02 C/m², so e and the figures that follow from it are rough."]}, "run_times": {"this_property": ["r²SCAN+rVV10 finite-difference Γ-point phonons with their ground state (7 atoms, 72 k-points): 32 s on 16 vCPUs (Intel Xeon).", "r²SCAN DFPT permittivity and Born charges with their ground state (7 atoms, 72 k-points, 200-point k-mesh for the density and further k-points of its own for the field's response): 47 s on 4 vCPUs (AMD EPYC).", "r²SCAN+rVV10 single point with Berry-phase polarisation, 5 runs (7 atoms, 256 k-points): 13 to 24 s each on 4 vCPUs (AMD EPYC), summing to 90 s.", "Together these used 18 vCPU-minutes."]}}